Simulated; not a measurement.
{"formula": "Y3FeC3", "space_group": "Cmcm", "property": "electric field gradients and quadrupole couplings", "method": {"name": "r²SCAN", "program": "dft", "known_error": "In our tests on 74 crystals, none a known magnet or with a U, 83 quadrupole couplings lay typically 10% from the measured ones, but small ones can be far off, and in four salts with nearly degenerate d orbitals Fe's Mössbauer splittings were mostly 1.6 to 3 times too large."}, "notes": ["The gradients are for atoms at rest. Vzz is the tensor's principal value of largest size. A site's number counts its element's sites in the structure's order.", "The gradients are those of the magnetic state, whose order, uneven filling of the orbitals or slight distortion can give a site a gradient or an asymmetry that the structure's symmetry forbids. Where it makes a site's atoms differ, the largest is given.", "The remaining notes are on the crystal's structure and ground state.", "r²SCAN puts the magnetic metals Cr, Fe and Co too low in energy beside many of their compounds, so one that has been made can seem unstable, most of all where that element is among its competing phases.", "r²SCAN can give a metal moments that are too large, or that the real one lacks, and can choose the wrong order."], "caution": "Some of these results are doubtful; see the notes after them.", "values": {"sites": {"Y1": {"Vzz_1e21_V_per_m2": 6.27, "asymmetry": 0.82}, "Y2": {"Vzz_1e21_V_per_m2": -6.9, "asymmetry": 0.96}, "Fe": {"Vzz_1e21_V_per_m2": -4.91, "asymmetry": 0.5}, "C1": {"Vzz_1e21_V_per_m2": 0.77, "asymmetry": 0.15, "Vzz_axis": "along c"}, "C2": {"Vzz_1e21_V_per_m2": -1.14, "asymmetry": 0.28, "Vzz_axis": "at 14° to its shortest bond (to Fe)"}}}, "structure": {"cell": {"a": 8.47, "b": 10.292, "c": 5.093}, "sites": [["Y", "4c", 0, 0.1083, 0.25], ["Y", "8g", 0.2119, 0.3793, 0.25], ["Fe", "4c", 0, 0.6983, 0.25], ["C", "4c", 0, 0.8755, 0.25], ["C", "8g", 0.1984, 0.6288, 0.25]], "relaxed_in": "r²SCAN", "starting_structure": "a calculated one from the Alexandria database"}, "ground_state": {"method": "r²SCAN", "program": "dft", "energy_above_hull_meV_per_atom": 53, "magnetic_order": "antiferromagnetic"}, "notes_on_the_results": {"notes": ["By Löwdin's projections, C1's p orbital along the axis of Vzz holds 1.14 electrons, and the two across it 1.14 each on average; C2's p orbital along the axis of Vzz holds 1.15 electrons, and the two across it 1.14 each on average. These counts move charge from anions to cations, so they compare only between sites with like neighbours, and to about 0.03 electron. In our tests an imbalance of under 0.2 electron followed the gradient poorly.", "At Y1, Y2 and Fe, a coarser mesh of k-points may change the gradient by up to a quarter, or by 0.04 × 10²¹ V/m² where it is small.", "Where the asymmetry is near 1, Vzz's sign and axis say little."]}, "run_times": {"this_property": ["r²SCAN single point with electric field gradients, 2 runs (14 atoms, spin-polarised): 62 s (384 k-points) and 1.8 min (900 k-points) on 16 vCPUs (AMD EPYC).", "r²SCAN single point (14 atoms, 384 k-points, spin-polarised): 76 s on 16 vCPUs (Intel Xeon).", "Together these used 65 vCPU-minutes."]}}